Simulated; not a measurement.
{"formula": "Sr2InBi2", "space_group": "Cmc2_1", "property": "band gap", "method": {"name": "HSE06, without phonons or spin–orbit coupling, but for the values that name the coupling", "program": "dft", "known_error": "In our tests HSE06 closed several narrow gaps, of up to 0.3 eV, and an optical one of 0.75 eV. A zero can also be false where the real crystal has a lower symmetry."}, "values": {"band_gap_eV": 0.0, "band_gap_with_spin_orbit_eV": 0.0}, "structure": {"cell": {"a": 5.402, "b": 17.634, "c": 7.441}, "sites": [["Sr", "4a", 0, 0.0106, 0], ["Sr", "4a", 0, 0.2062, 0.2836], ["In", "4a", 0, 0.4006, 0.1763], ["Bi", "4a", 0, 0.1683, 0.7516], ["Bi", "4a", 0, 0.4269, 0.7633]], "relaxed_in": "r²SCAN+rVV10", "starting_structure": "a calculated one from the Alexandria database"}, "ground_state": {"method": "r²SCAN+rVV10", "program": "dft", "energy_above_hull_meV_per_atom": 84, "band_gap_eV": 0.0, "band_gap_with_spin_orbit_eV": 0.0, "magnetic_order": "none"}, "notes_on_the_results": {"notes": ["When HSE06 is made self-consistent with spin–orbit coupling, there is still no gap.", "The remaining notes are on the crystal's structure and ground state.", "Spin–orbit coupling takes the ground state's density of states at the Fermi level from 0.21 to 0.27 per eV per atom."]}, "run_times": {"this_property": ["HSE06 single point with band energies (10 atoms, 48 k-points, bands at 5 k-points): 64 s on 16 vCPUs (Intel Xeon).", "r²SCAN+SOC single point with band energies (10 atoms, 72 k-points, with a search for the band edges over many further k-points): 19 s on 16 vCPUs (AMD EPYC).", "HSE06+SOC single point with band energies (10 atoms, 48 k-points, bands at 3 k-points): 8.0 min on 32 vCPUs (Intel Xeon).", "r²SCAN single point, 2 runs (10 atoms): 9 s (24 k-points) and 46 s (270 k-points) on 4 vCPUs (Intel Xeon).", "r²SCAN single point with band energies (10 atoms, 144 k-points, bands at 116 k-points): 54 s on 16 vCPUs (Intel Xeon).", "Together these used 4.9 vCPU-hours."]}}